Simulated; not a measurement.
{"formula": "Na4Pt3RhO8", "space_group": "C2/m", "property": "effective masses", "method": {"name": "r²SCAN without spin–orbit coupling or phonons, as the bare bands' conductivity masses, averaged over each edge's carriers at 300 K", "program": "The DFT code and BoltzTraP2 26.3.1", "known_error": "Our tests don't cover masses that fail their checks, or that are from a gap under 0.1 eV."}, "notes": ["The calculated cell is nearly 4 copies of a smaller one. That folds the bands, so the next band can be the same one, brought from another wavevector.", "The remaining notes are on the crystal's structure and ground state.", "The magnetic orders were compared without spin–orbit coupling, which is strong on Rh, and can change which is lowest.", "r²SCAN can choose the wrong magnetic order, or give one to a crystal that really has none."], "caution": "Some of these results are doubtful; see the notes after them.", "structure": {"cell": {"a": 11.808, "b": 6.092, "c": 5.96, "beta": 115.17}, "sites": [["Na", "2a", 0, 0, 0], ["Na", "2b", 0, 0.5, 0], ["Na", "4f", 0.25, 0.25, 0.5], ["Pt", "2c", 0, 0, 0.5], ["Pt", "4e", 0.25, 0.25, 0], ["Rh", "2d", 0, 0.5, 0.5], ["O", "4i", 0.1849, 0, 0.7506], ["O", "4i", 0.3197, 0, 0.2433], ["O", "8j", 0.0391, 0.2506, 0.3211]], "relaxed_in": "r²SCAN", "starting_structure": "a calculated one from the Alexandria database"}, "values": {"electron_mass_mₑ": null, "hole_mass_mₑ": null}, "ground_state": {"method": "r²SCAN", "program": "dft", "energy_above_hull_meV_per_atom": 78, "magnetic_order": "antiferromagnetic"}, "notes_on_the_results": {"notes": ["Carrier masses, by BoltzTraP2 on the DFT code's bands in r²SCAN without spin–orbit coupling, whose gap is 0.10 eV. They are averaged over the carriers in all of a band edge's valleys at 300 K, with one relaxation time, and over magnetic domains. The figures in these notes are only a guide, and aren't given as values.", "Electrons: 1.41 mₑ at 24° from [101], 5.60 along b and 21.9 at 16° from [10−1], with a harmonic mean of 3.21. Their density-of-states mass, with all bands and valleys, is 5.42 mₑ. At the edge's own wavevector, the next band of its spin lies 1.69 eV higher. Among the states within 0.1 eV of the edge, that vertical distance falls to about 1.42 eV.", "Holes: 1.93 mₑ along b, 12.5 at 14° from a and 28.3 at 14° from the normal to the ab plane, with a harmonic mean of 4.73. Their density-of-states mass, with all bands and valleys, is 6.78 mₑ. At the edge's own wavevector, the next band of its spin lies 0.30 eV lower. Among the states within 0.1 eV of the edge, that vertical distance falls to about 0.13 eV.", "With a gap under 0.1 eV the masses are unsure, since a slight error in the levels could close it, or change a light mass greatly.", "The remaining notes are on the crystal's structure and ground state.", "The ground state's band edges weren't searched for again with spin–orbit coupling, so its gap with that may be too wide.", "Without a U, the gap in r²SCAN of a compound with moments on an open d shell can be several times too narrow."]}, "run_times": {"this_property": ["r²SCAN single point with band energies, 5 runs (32 atoms, 224 k-points, spin-polarised): from 2.3 min (bands at 74 k-points) to 7.0 min (bands at 265 k-points) on 16 vCPUs (Intel Xeon), summing to 25 min.", "BoltzTraP2, band interpolation and Boltzmann transport (32 atoms, 10 bands, 596 irreducible k-points): 9 s on 4 vCPUs (AMD EPYC).", "Together these used 6.7 vCPU-hours."]}}